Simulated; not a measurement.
{"formula": "BiB3O6", "space_group": "P2_1/c", "property": "band gap", "method": {"name": "HSE06, without phonons or spin–orbit coupling, but for the values that name the coupling", "program": "dft", "known_error": "In our tests on 56 compounds of Tl, Pb or Bi, HSE06 without spin–orbit coupling missed the measured gap by 0.5 eV on average, and was usually too wide."}, "notes": ["The change that spin–orbit coupling makes to the gap is from HSE06 made self-consistent with it.", "In our tests on 16 gaps under 4 eV, HSE06 with the coupling was 0.2 eV narrower than measured on average, and it can be 1 eV narrower in an ionic crystal.", "Coordinates of k are in the reciprocal axes of the conventional cell."], "values": {"band_gap_eV": 4.94, "gap_type": "indirect", "valence_top_at": "zone-boundary point k = (0, 0.5, 0.5)", "conduction_bottom_at": "zone-boundary point k = (0.5, 0, 0)", "least_direct_gap_eV": 5.11, "least_direct_gap_at": "zone-boundary point k = (0.5, 0, 0)", "band_gap_with_spin_orbit_eV": 4.37, "gap_type_with_spin_orbit": "direct, or nearly so", "least_direct_gap_with_spin_orbit_eV": 4.37}, "measured": ["Measured on Bi(BO2)3 (C2): band gap 4.55 eV (single crystal)."], "structure": {"cell": {"a": 4.263, "b": 11.713, "c": 7.278, "beta": 91.02}, "sites": [["Bi", "4e", 0.1609, 0.1149, 0.3695], ["B", "4e", 0.2, 0.0926, 0.8687], ["B", "4e", 0.3105, 0.6253, 0.4348], ["B", "4e", 0.319, 0.6614, 0.7941], ["O", "4e", 0.1481, 0.6266, 0.6173], ["O", "4e", 0.1929, 0.5296, 0.3215], ["O", "4e", 0.2117, 0.7223, 0.3246], ["O", "4e", 0.2288, 0.5795, 0.9389], ["O", "4e", 0.3441, 0.1581, 0.7258], ["O", "4e", 0.3559, 0.1162, 0.0411]], "relaxed_in": "r²SCAN", "starting_structure": "a calculated one from the Materials Project"}, "ground_state": {"method": "r²SCAN", "program": "dft", "energy_above_hull_meV_per_atom": 0, "band_gap_eV": 4.03, "band_gap_with_spin_orbit_eV": 3.49, "magnetic_order": "none"}, "run_times": {"this_property": ["HSE06 single point with band energies, 2 runs (40 atoms): 26 s (12 k-points, bands at 1 k-point) and 54 s (20 k-points, bands at 8 k-points) on 16 vCPUs (AMD EPYC).", "HSE06+SOC single point with band energies (40 atoms, 12 k-points, bands at 1 k-point): 2.3 min on 32 vCPUs (AMD EPYC).", "Together these used 94 vCPU-minutes."]}}